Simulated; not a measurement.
{"formula": "Bi6Cu3S10I", "space_group": "Pnma", "property": "relaxed structure and ground state", "method": {"name": "vdW-DF-cx", "program": "VASP 6.6.1", "in_general": "The crystal is relaxed with density functional theory in VASP, a plane-wave PAW code, using vdW-DF-cx, a nonlocal van der Waals functional, with spin. DFT starts from a learned potential's guess (PET-MAD or PET-OMat) where that lies near the starting structure, and from the starting structure too where the guess goes far. A few collinear magnetic orders are tried wherever a moment survives, and the relaxation keeps the starting symmetry unless such an order lowers it. All this is at 0 K, for perfectly ordered crystals, without zero-point energy, spin–orbit coupling or a Hubbard U. VASP gives the energies, forces and stresses, and our own optimiser moves the atoms and the cell, with the stress corrected for the finite cutoff.", "caveats": ["Spin–orbit coupling, which is left out, may narrow or close this gap. In our tests on 266 insulators with bismuth, pooled over methods from PBE and r²SCAN to hybrids and G₀W₀, it took 0.45 eV off the gap in the median, and up to 1.7."]}, "structure": {"cell": {"a": 17.313, "b": 3.97, "c": 27.14}, "sites": [["Bi", "4c", 0.0091, 0.25, 0.1466], ["Bi", "4c", 0.1344, 0.25, 0.7406], ["Bi", "4c", 0.2472, 0.25, 0.3474], ["Bi", "4c", 0.337, 0.25, 0.0739], ["Bi", "4c", 0.3986, 0.25, 0.5056], ["Bi", "4c", 0.4538, 0.25, 0.9361], ["Cu", "4c", 0.0607, 0.25, 0.3099], ["Cu", "4c", 0.3162, 0.25, 0.6143], ["Cu", "4c", 0.344, 0.25, 0.7524], ["S", "4c", 0.0299, 0.25, 0.9454], ["S", "4c", 0.0845, 0.25, 0.5123], ["S", "4c", 0.1367, 0.25, 0.0773], ["S", "4c", 0.1403, 0.25, 0.8386], ["S", "4c", 0.1928, 0.25, 0.6371], ["S", "4c", 0.2393, 0.25, 0.2502], ["S", "4c", 0.3752, 0.25, 0.8341], ["S", "4c", 0.4006, 0.25, 0.6787], ["S", "4c", 0.474, 0.25, 0.2519], ["S", "4c", 0.4774, 0.25, 0.1174], ["I", "4c", 0.2507, 0.25, 0.9549]], "relaxed_in": "vdW-DF-cx", "starting_structure": "a measured one from the Crystallography Open Database", "before_relaxation": {"space_group": "Pnma", "cell": {"a": 17.476, "b": 4.008, "c": 27.391}, "sites": [["Bi", "4c", 0.0088, 0.25, 0.1457], ["Bi", "4c", 0.136, 0.25, 0.7421], ["Bi", "4c", 0.2433, 0.25, 0.345], ["Bi", "4c", 0.336, 0.25, 0.0738], ["Bi", "4c", 0.3998, 0.25, 0.5067], ["Bi", "4c", 0.4566, 0.25, 0.9375], ["Cu", "4c", 0.0509, 0.25, 0.3115], ["Cu", "4c", 0.3174, 0.25, 0.6191], ["Cu", "4c", 0.3503, 0.25, 0.7523], ["S", "4c", 0.0297, 0.25, 0.9464], ["S", "4c", 0.0836, 0.25, 0.5116], ["S", "4c", 0.1372, 0.25, 0.0764], ["S", "4c", 0.1425, 0.25, 0.8371], ["S", "4c", 0.1929, 0.25, 0.635], ["S", "4c", 0.24, 0.25, 0.2498], ["S", "4c", 0.3757, 0.25, 0.834], ["S", "4c", 0.4068, 0.25, 0.679], ["S", "4c", 0.4705, 0.25, 0.2522], ["S", "4c", 0.4746, 0.25, 0.1147], ["I", "4c", 0.2506, 0.25, 0.9546]]}}, "values": {"volume_Å3_per_atom": 23.32, "density_g_per_cm3": 6.74, "formation_energy_eV_per_atom": -0.366, "band_gap_eV": 0.58, "least_direct_gap_eV": 0.6, "magnetic_order": "none"}, "measured": ["Measured at an unlisted temperature: a = 17.476 Å, b = 4.008 Å and c = 27.391 Å (Liang et al., Journal of Solid State Chemistry, 2015; COD 1561613). The relaxed volume is 2.8% smaller. In the measured cell, the relaxed fractional coordinates put every atom within 0.18 Å of its measured place."], "notes_on_the_results": {"notes": ["Relaxed Bi₆Cu₃S₁₀I: space group Pnma, 80 atoms in the primitive cell, 23.32 Å³ per atom, 6.74 g/cm³", "Neighbours: Bi1 has 8 S (4 at 2.67 to 2.90 and 4 at 3.26 to 3.29 Å). Bi2 has 6 S at 2.66 to 2.99 Å [BiS₆ octahedron, uneven bonds, angles 80 to 110°]. Bi3 and Bi5 have 5 S at 2.63 to 2.93 Å, 1 Cu at 3.28 to 3.39 Å and 2 I at 3.53 to 3.54 Å. Bi4 has 5 S (2 at 2.67, 1 at 2.70 and 2 at 2.93 Å), 2 Cu at 3.49 Å and 1 I at 3.56 Å [1 more S at 3.47 Å]. Bi6 has 6 S at 2.66 to 3.08 Å and 1 I at 3.55 Å. Cu1 and Cu3 have 4 S at 2.23 to 2.45 Å [CuS₄, with angles of 93 to 140°]. Cu2 has 4 S (1 at 2.22, 1 at 2.28 and 2 at 2.37 Å) and 1 Bi at 3.28 Å [CuS₄, with angles of 96, 114 and 117°]. S1 and S4 have 5 Bi (3 at 2.63 to 2.85 and 2 at 3.26 to 3.29 Å). S2 has 5 Bi (1 at 2.66, 2 at 2.93 and 2 at 2.94 Å). S3 has 2 Cu at 2.37 Å (114° apart) and 3 Bi (2 at 2.85 and 1 at 2.90 Å). S5, S9 and S10 have 1 Cu at 2.22 to 2.45 Å and 3 Bi at 2.67 to 2.99 Å. S6 has 2 Cu at 2.45 Å and 3 Bi (1 at 2.64 and 2 at 2.97 Å). S7 has 3 Cu (1 at 2.28 and 2 at 2.37 Å) and 3 Bi (2 at 2.93 and 1 at 3.08 Å). S8 has 2 Cu at 2.23 and 2.28 Å (114° apart) and 2 Bi at 2.67 Å. I has 6 Bi at 3.53 to 3.56 Å. The shortest Cu–Cu distance is 3.01 Å and Bi–Bi 3.97 Å.", "Formation energy: −0.366 eV per atom, from rhombohedral Bi (space group R-3m), fcc Cu (space group Fm-3m), orthorhombic S₈ (space group Fddd) and solid I₂ (space group Cmce).", "Magnetism: no moments survive from a start with parallel spins.", "Band gap (vdW-DF-cx): 0.58 eV, indirect, from a point near k = (0.25, 0, 0) to Γ. At their nearest, the two edges' k-points lie 0.09 Å⁻¹ apart. The least direct gap is 0.60 eV, at Γ. Spin–orbit coupling, which is left out, may narrow or close this gap. In our tests on 266 insulators with bismuth, pooled over methods from PBE and r²SCAN to hybrids and G₀W₀, it took 0.45 eV off the gap in the median, and up to 1.7. Here k is in the reciprocal axes of the conventional cell."]}, "run_times": {"this_calculation": ["The learned potential PET-MAD, first guess at the structure, which DFT may not use (80 atoms): 14 s on 4 vCPUs (AMD EPYC).", "VASP, vdW-DF-cx single point, 2 runs (80 atoms): 37 min (5 k-points, spin-polarised, light settings) and 62 min (32 k-points) on 32 vCPUs.", "The learned potential PET-OMat, finite-difference Hessian to precondition DFT's relaxation, 2 runs (80 atoms): 16 to 32 s each on 4 vCPUs.", "VASP, vdW-DF-cx relaxation, 2 runs (80 atoms): 84 min (12 k-points, 3 steps) and 3.4 h (8 k-points, 8 steps) on 32 vCPUs (AMD EPYC).", "VASP, vdW-DF-cx single point with band energies (80 atoms, 12 k-points, bands at 47 k-points): 1.8 h on 32 vCPUs (AMD EPYC).", "Together these used 264 vCPU-hours."]}}